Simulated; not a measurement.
{"material": "amorphous Ga₀.₈Hf₀.₂O₁.₆ on Ge", "family": "amorphous insulators on silicon, germanium and other cubic channels", "design": {"channel": "Ge", "host": "Ga", "guest": "Hf", "share": 0.2, "nitrogen": 0}, "what": "one periodic stack of amorphous Ga₀.₈Hf₀.₂O₁.₆ and Ge(001), with two interfaces", "formula": "Ga44Hf11Ge88O104", "method": "A stack is periodic, with two abrupt interfaces on Ge(001), and has no native oxide, interlayer, hydrogen or fixed charge. The insulator has just enough extra anions to take the electrons of the faces' cut bonds. The insulator was melted and quenched between the faces by the learned potential PET-MAD, with every mass set to 25 u, under restraints that keep the channel whole, its back bonds free of anions, the anions apart and the film unpolarised. Then r²SCAN relaxed it for up to about eight steps at one k-point, with the channel's inner planes held, and lined up the two sides by the potentials at their atoms. The insulator's edges are medians over 6 cells of the glass alone, which PET-MAD quenched and r²SCAN relaxed. They are from PBE0 with 1/ε∞ of exact exchange, in one snapshot of PET-MAD's zero-point and 300 K vibrations. The channel's edges are HSE06's at r²SCAN's lattice, with the valence edge raised as spin–orbit coupling raises r²SCAN's. The code is our DFT code, but for the channel's lattice and spin–orbit shift and the glass's ε∞, which are VASP's.", "check_against_measurements": {"summary": "This method failed its check, against internal photoemission from one group on 12 channels and photoemission from seven groups on silicon. Between channels, a change in the insulator's conduction edge over the channel's valence edge was 0.68 eV off (root mean square), where 0.5 was allowed and predicting no change gives 0.70. A change of insulator was 0.69 eV off for electrons, against 0.64, and 0.87 for holes, against 0.92. Without silica, both were about twice as far off as predicting no change. Against internal photoemission, the conduction edges of insulators other than silica lay 0.5 eV too low on silicon, on average, and 0.5 eV too high on germanium. Barriers for holes were 0.7 eV too high on average, and Al₂O₃'s and HfO₂'s on silicon 0.9 to 2.3 eV too high. Nine of the alloy channels weren't compared, SiGe among them. The channel's gap, which the barrier for electrons subtracts, is unchecked, as are the density, the permittivity and the bonds.", "properties": {}}, "caveats": ["The potential feels no long-range field, and it sets where the ions near the interface end up, and so the interface's dipole. Melting eight pairs again in r²SCAN moved their mean barriers by up to 0.7 eV, and the standard errors leave that out.", "A stack has a gap if r²SCAN gives it over 0.3 eV at its one k-point. The others are averaged in, and the mean is unsound if they are the majority.", "By our own rule, a cell is partly crystallised if its cations' strongest Bragg peak is over half a perfect crystal's. Glassy ones have 0.15 to 0.4 of it, and some lie between.", "The hybrid's gaps of these glasses can miss those of real films by about 2 eV either way. Silica's is 9.9 eV against a measured 8.9 (Afanas'ev and Stesmans, 2000)."], "this_stack": {"electron_barrier_ev": 0.717, "hole_barrier_ev": 3.741, "r2scan_gap_at_one_k_point_ev": 0.592}, "mean_of_all_stacks": {"electron_barrier_ev": 0.815, "hole_barrier_ev": 3.643, "percent_with_a_gap": 90.0}, "partly_crystallised": false, "strongest_bragg_peak_of_the_cations": 0.163, "mean_atom_of_the_channel_faces": {"bonds_to_insulator_anions": 2.062, "bonds_to_insulator_cations": 0.0, "bonds_along_the_face": 0.0, "share_with_under_four_bonds": 0.0}, "largest_force_left_ev_angstrom": 0.213, "quench_ps": 14.4, "structure_from_learned_potential": {"lattice_angstrom": [[11.361, 0.0, 0.0], [0.0, 11.361, 0.0], [0.0, 0.0, 31.793]], "sites_fractional": [["Ge", 0.9645, 0.9743, 0.4503], ["Ge", 0.2793, 0.2598, 0.4471], ["Ge", 0.999, 0.4798, 0.4492], ["Ge", 0.2503, 0.7886, 0.4528], ["Ge", 0.4752, 0.9822, 0.4498], ["Ge", 0.7583, 0.305, 0.4514], ["Ge", 0.4446, 0.4986, 0.4642], ["Ge", 0.7722, 0.7649, 0.4317], ["Ge", 0.1314, 0.3666, 0.4039], ["Ge", 0.3846, 0.1251, 0.4009], ["Ge", 0.1186, 0.8894, 0.4028], ["Ge", 0.3626, 0.6335, 0.4082], ["Ge", 0.6084, 0.4036, 0.4061], ["Ge", 0.8625, 0.1361, 0.4105], ["Ge", 0.6188, 0.8828, 0.401], ["Ge", 0.8932, 0.6186, 0.3986], ["Ge", 0.9976, 0.2453, 0.3607], ["Ge", 0.2513, 0.005, 0.358], ["Ge", 0.0091, 0.7538, 0.3568], ["Ge", 0.2491, 0.5018, 0.3598], ["Ge", 0.5095, 0.2563, 0.359], ["Ge", 0.7496, 0.0089, 0.3594], ["Ge", 0.4965, 0.7476, 0.3596], ["Ge", 0.7505, 0.5001, 0.358], ["Ge", 0.125, 0.125, 0.3127], ["Ge", 0.375, 0.375, 0.3127], ["Ge", 0.125, 0.625, 0.3127], ["Ge", 0.375, 0.875, 0.3127], ["Ge", 0.625, 0.125, 0.3127], ["Ge", 0.875, 0.375, 0.3127], ["Ge", 0.625, 0.625, 0.3127], ["Ge", 0.875, 0.875, 0.3127], ["Ge", 0.0, 0.0, 0.268], ["Ge", 0.25, 0.25, 0.268], ["Ge", 0.0, 0.5, 0.268], ["Ge", 0.25, 0.75, 0.268], ["Ge", 0.5, 0.0, 0.268], ["Ge", 0.75, 0.25, 0.268], ["Ge", 0.5, 0.5, 0.268], ["Ge", 0.75, 0.75, 0.268], ["Ge", 0.125, 0.375, 0.2233], ["Ge", 0.375, 0.125, 0.2233], ["Ge", 0.125, 0.875, 0.2233], ["Ge", 0.375, 0.625, 0.2233], ["Ge", 0.625, 0.375, 0.2233], ["Ge", 0.875, 0.125, 0.2233], ["Ge", 0.625, 0.875, 0.2233], ["Ge", 0.875, 0.625, 0.2233], ["Ge", 0.0, 0.25, 0.1787], ["Ge", 0.25, 0.0, 0.1787], ["Ge", 0.0, 0.75, 0.1787], ["Ge", 0.25, 0.5, 0.1787], ["Ge", 0.5, 0.25, 0.1787], ["Ge", 0.75, 0.0, 0.1787], ["Ge", 0.5, 0.75, 0.1787], ["Ge", 0.75, 0.5, 0.1787], ["Ge", 0.125, 0.125, 0.134], ["Ge", 0.375, 0.375, 0.134], ["Ge", 0.125, 0.625, 0.134], ["Ge", 0.375, 0.875, 0.134], ["Ge", 0.625, 0.125, 0.134], ["Ge", 0.875, 0.375, 0.134], ["Ge", 0.625, 0.625, 0.134], ["Ge", 0.875, 0.875, 0.134], ["Ge", 0.9968, 0.0035, 0.0869], ["Ge", 0.2579, 0.2445, 0.0915], ["Ge", 0.0026, 0.5014, 0.0877], ["Ge", 0.254, 0.7471, 0.0869], ["Ge", 0.5038, 0.9913, 0.0878], ["Ge", 0.7574, 0.2459, 0.089], ["Ge", 0.4971, 0.5024, 0.0916], ["Ge", 0.7541, 0.7484, 0.0863], ["Ge", 0.1488, 0.3824, 0.0485], ["Ge", 0.3624, 0.1046, 0.047], ["Ge", 0.1216, 0.8724, 0.0454], ["Ge", 0.3907, 0.6249, 0.0417], ["Ge", 0.6226, 0.3736, 0.0522], ["Ge", 0.8837, 0.1369, 0.0371], ["Ge", 0.6293, 0.872, 0.0384], ["Ge", 0.8799, 0.6225, 0.0408], ["Ge", 0.0522, 0.2521, 0.9993], ["Ge", 0.2357, 0.9839, 0.9924], ["Ge", 0.9921, 0.7663, 0.9962], ["Ge", 0.2866, 0.4833, 0.9956], ["Ge", 0.4948, 0.2416, 0.0127], ["Ge", 0.7142, 0.0456, 0.9965], ["Ge", 0.5458, 0.7038, 0.9936], ["Ge", 0.7415, 0.4859, 0.0044], ["O", 0.3565, 0.5804, 0.5071], ["O", 0.5332, 0.9261, 0.8984], ["O", 0.4203, 0.2474, 0.7319], ["O", 0.271, 0.5408, 0.9452], ["Hf", 0.4548, 0.6261, 0.8715], ["Ga", 0.2309, 0.1254, 0.5389], ["O", 0.5818, 0.2202, 0.5671], ["O", 0.177, 0.1536, 0.9775], ["O", 0.8801, 0.3931, 0.4689], ["O", 0.1411, 0.2099, 0.5778], ["O", 0.5177, 0.0543, 0.4958], ["O", 0.3658, 0.8836, 0.4708], ["Hf", 0.5296, 0.3498, 0.844], ["Hf", 0.2448, 0.4354, 0.8645], ["O", 0.4851, 0.1557, 0.8478], ["O", 0.2298, 0.4617, 0.5822], ["Ga", 0.8522, 0.482, 0.5938], ["O", 0.0625, 0.6699, 0.962], ["O", 0.6845, 0.2804, 0.5008], ["O", 0.8664, 0.807, 0.5605], ["O", 0.0111, 0.4819, 0.5931], ["O", 0.7756, 0.3366, 0.6005], ["Ga", 0.7618, 0.3607, 0.9121], ["O", 0.3779, 0.9305, 0.9768], ["Ga", 0.8215, 0.9675, 0.5661], ["O", 0.6205, 0.2862, 0.8991], ["O", 0.1357, 0.4045, 0.8168], ["O", 0.1167, 0.165, 0.8416], ["O", 0.2209, 0.764, 0.6493], ["Ga", 0.5712, 0.7556, 0.696], ["O", 0.6943, 0.0681, 0.8612], ["O", 0.3201, 0.7442, 0.8973], ["O", 0.8685, 0.8539, 0.4619], ["O", 0.0249, 0.9725, 0.501], ["O", 0.7767, 0.06, 0.525], ["Ga", 0.2953, 0.97, 0.6], ["Ga", 0.6376, 0.1312, 0.5202], ["O", 0.8095, 0.8259, 0.6651], ["O", 0.6425, 0.5866, 0.98], ["O", 0.4375, 0.4564, 0.8861], ["O", 0.5317, 0.517, 0.8155], ["O", 0.3235, 0.971, 0.708], ["Ga", 0.8294, 0.2562, 0.6469], ["Ga", 0.4059, 0.8556, 0.9275], ["Ga", 0.2971, 0.2321, 0.9476], ["O", 0.5004, 0.7244, 0.9412], ["O", 0.1318, 0.2962, 0.7428], ["Ga", 0.8637, 0.9361, 0.9219], ["Ga", 0.5864, 0.5482, 0.7633], ["O", 0.1698, 0.755, 0.5012], ["O", 0.0808, 0.5202, 0.4949], ["O", 0.5964, 0.9207, 0.6953], ["O", 0.4834, 0.9723, 0.7799], ["Hf", 0.0486, 0.8536, 0.5455], ["O", 0.2136, 0.9068, 0.7844], ["O", 0.9757, 0.9824, 0.5888], ["O", 0.0037, 0.5045, 0.7491], ["O", 0.41, 0.721, 0.7008], ["O", 0.8512, 0.6507, 0.8213], ["Ga", 0.9874, 0.4408, 0.9187], ["Ga", 0.0561, 0.9369, 0.7674], ["O", 0.3982, 0.134, 0.9199], ["O", 0.41, 0.8978, 0.6295], ["Ga", 0.123, 0.9365, 0.8957], ["O", 0.1966, 0.9624, 0.5552], ["Hf", 0.1315, 0.6039, 0.6332], ["O", 0.9842, 0.029, 0.8992], ["O", 0.8126, 0.833, 0.8818], ["O", 0.281, 0.1457, 0.7886], ["Ga", 0.5063, 0.2895, 0.6875], ["Ga", 0.7886, 0.3145, 0.8054], ["O", 0.6038, 0.711, 0.7513], ["Ga", 0.3741, 0.5591, 0.7086], ["O", 0.2795, 0.4824, 0.7473], ["O", 0.7055, 0.9458, 0.6072], ["O", 0.1815, 0.018, 0.6405], ["O", 0.1337, 0.4277, 0.6601], ["O", 0.1406, 0.683, 0.7902], ["O", 0.9147, 0.2252, 0.8203], ["O", 0.634, 0.6692, 0.8726], ["O", 0.7665, 0.486, 0.543], ["O", 0.743, 0.0478, 0.7639], ["O", 0.7727, 0.3675, 0.9706], ["O", 0.3607, 0.1056, 0.5763], ["Hf", 0.5773, 0.1106, 0.9075], ["O", 0.2917, 0.5943, 0.8434], ["Ga", 0.6504, 0.3687, 0.5565], ["Ga", 0.698, 0.6012, 0.5127], ["Ga", 0.6527, 0.8356, 0.8757], ["O", 0.3808, 0.3373, 0.9821], ["O", 0.5171, 0.4849, 0.7166], ["Ga", 0.7699, 0.5783, 0.8635], ["O", 0.3561, 0.3328, 0.8224], ["O", 0.101, 0.5234, 0.8912], ["O", 0.7363, 0.0295, 0.9406], ["O", 0.3756, 0.3593, 0.474], ["O", 0.1548, 0.9171, 0.9512], ["Ga", 0.4815, 0.6051, 0.5494], ["Hf", 0.622, 0.0777, 0.8058], ["O", 0.8162, 0.1069, 0.6781], ["O", 0.5169, 0.4662, 0.5805], ["O", 0.8732, 0.7514, 0.7493], ["O", 0.6361, 0.2587, 0.7998], ["Ga", 0.4587, 0.9891, 0.6753], ["O", 0.1066, 0.6965, 0.5763], ["Ga", 0.4683, 0.192, 0.6056], ["O", 0.5613, 0.5082, 0.5026], ["O", 0.6235, 0.6932, 0.5546], ["Ga", 0.8418, 0.8176, 0.8146], ["O", 0.0563, 0.8824, 0.7115], ["O", 0.6742, 0.8643, 0.8168], ["Hf", 0.3001, 0.1479, 0.8552], ["O", 0.7997, 0.6066, 0.6228], ["O", 0.3643, 0.67, 0.5822], ["Ga", 0.3284, 0.0094, 0.7645], ["O", 0.2141, 0.1732, 0.4866], ["O", 0.6877, 0.6827, 0.4665], ["Hf", 0.2371, 0.7711, 0.83], ["Ga", 0.0612, 0.0995, 0.6122], ["Ga", 0.3885, 0.7271, 0.6368], ["O", 0.1101, 0.7808, 0.877], ["O", 0.9919, 0.2292, 0.6352], ["Ga", 0.3006, 0.3098, 0.7624], ["Ga", 0.0634, 0.2202, 0.789], ["Ga", 0.7321, 0.9707, 0.6639], ["O", 0.2596, 0.9792, 0.8678], ["O", 0.8947, 0.8699, 0.9732], ["Ga", 0.041, 0.3926, 0.7056], ["O", 0.3245, 0.5589, 0.6527], ["O", 0.8398, 0.2861, 0.7501], ["O", 0.429, 0.7603, 0.8242], ["O", 0.5732, 0.7187, 0.6405], ["O", 0.5905, 0.1488, 0.9785], ["Ga", 0.8558, 0.1249, 0.7366], ["O", 0.2362, 0.28, 0.8973], ["O", 0.9131, 0.2934, 0.9025], ["Ga", 0.8819, 0.5999, 0.766], ["O", 0.0151, 0.6528, 0.6727], ["O", 0.6662, 0.3083, 0.6811], ["O", 0.8912, 0.3879, 0.6795], ["Ga", 0.1927, 0.8966, 0.6804], ["O", 0.5153, 0.1284, 0.6569], ["Ga", 0.376, 0.4562, 0.6099], ["Ga", 0.935, 0.7737, 0.696], ["Ga", 0.5376, 0.8187, 0.7882], ["Hf", 0.7259, 0.7479, 0.6047], ["Hf", 0.1945, 0.5919, 0.5333], ["Ga", 0.1662, 0.6622, 0.9183], ["Ga", 0.9756, 0.1727, 0.871], ["Ga", 0.7624, 0.3916, 0.7144], ["O", 0.7464, 0.5051, 0.7552], ["O", 0.0097, 0.0927, 0.7536], ["O", 0.8403, 0.5167, 0.9112], ["O", 0.7349, 0.4208, 0.8468], ["O", 0.9677, 0.9094, 0.813], ["O", 0.4136, 0.319, 0.638], ["Ga", 0.0984, 0.3496, 0.6071], ["O", 0.057, 0.3714, 0.964], ["Ga", 0.1467, 0.5282, 0.7791]]}, "structure_after_r2scan": {"lattice_angstrom": [[11.361, 0.0, 0.0], [0.0, 11.361, 0.0], [0.0, 0.0, 31.793]], "sites_fractional": [["Ge", 0.9703, 0.9849, 0.4457], ["Ge", 0.2765, 0.2606, 0.4448], ["Ge", 0.9887, 0.4767, 0.4453], ["Ge", 0.245, 0.7902, 0.4499], ["Ge", 0.4724, 0.9798, 0.4475], ["Ge", 0.7482, 0.3045, 0.4496], ["Ge", 0.4392, 0.5027, 0.4575], ["Ge", 0.7695, 0.7619, 0.4325], ["Ge", 0.1266, 0.3657, 0.4026], ["Ge", 0.3823, 0.1245, 0.4], ["Ge", 0.1206, 0.8955, 0.4002], ["Ge", 0.3516, 0.6359, 0.4059], ["Ge", 0.6024, 0.4037, 0.4043], ["Ge", 0.8558, 0.139, 0.4094], ["Ge", 0.6162, 0.8771, 0.4012], ["Ge", 0.8837, 0.6153, 0.3975], ["Ge", 0.9946, 0.2438, 0.3593], ["Ge", 0.2538, 0.0057, 0.3557], ["Ge", 0.0063, 0.7528, 0.3571], ["Ge", 0.2455, 0.4992, 0.3581], ["Ge", 0.508, 0.2549, 0.3578], ["Ge", 0.7471, 0.005, 0.3589], ["Ge", 0.4933, 0.7457, 0.3587], ["Ge", 0.7467, 0.496, 0.3564], ["Ge", 0.125, 0.125, 0.3127], ["Ge", 0.375, 0.375, 0.3127], ["Ge", 0.125, 0.625, 0.3127], ["Ge", 0.375, 0.875, 0.3127], ["Ge", 0.625, 0.125, 0.3127], ["Ge", 0.875, 0.375, 0.3127], ["Ge", 0.625, 0.625, 0.3127], ["Ge", 0.875, 0.875, 0.3127], ["Ge", 0.0, 0.0, 0.268], ["Ge", 0.25, 0.25, 0.268], ["Ge", 0.0, 0.5, 0.268], ["Ge", 0.25, 0.75, 0.268], ["Ge", 0.5, 0.0, 0.268], ["Ge", 0.75, 0.25, 0.268], ["Ge", 0.5, 0.5, 0.268], ["Ge", 0.75, 0.75, 0.268], ["Ge", 0.125, 0.375, 0.2233], ["Ge", 0.375, 0.125, 0.2233], ["Ge", 0.125, 0.875, 0.2233], ["Ge", 0.375, 0.625, 0.2233], ["Ge", 0.625, 0.375, 0.2233], ["Ge", 0.875, 0.125, 0.2233], ["Ge", 0.625, 0.875, 0.2233], ["Ge", 0.875, 0.625, 0.2233], ["Ge", 0.0, 0.25, 0.1787], ["Ge", 0.25, 0.0, 0.1787], ["Ge", 0.0, 0.75, 0.1787], ["Ge", 0.25, 0.5, 0.1787], ["Ge", 0.5, 0.25, 0.1787], ["Ge", 0.75, 0.0, 0.1787], ["Ge", 0.5, 0.75, 0.1787], ["Ge", 0.75, 0.5, 0.1787], ["Ge", 0.125, 0.125, 0.134], ["Ge", 0.375, 0.375, 0.134], ["Ge", 0.125, 0.625, 0.134], ["Ge", 0.375, 0.875, 0.134], ["Ge", 0.625, 0.125, 0.134], ["Ge", 0.875, 0.375, 0.134], ["Ge", 0.625, 0.625, 0.134], ["Ge", 0.875, 0.875, 0.134], ["Ge", 0.9932, 0.0072, 0.0875], ["Ge", 0.2527, 0.2494, 0.0911], ["Ge", 0.0025, 0.5035, 0.0882], ["Ge", 0.2511, 0.7465, 0.0879], ["Ge", 0.5018, 0.9918, 0.0876], ["Ge", 0.7539, 0.2474, 0.0895], ["Ge", 0.4949, 0.5022, 0.0918], ["Ge", 0.753, 0.7491, 0.0859], ["Ge", 0.1451, 0.3871, 0.0474], ["Ge", 0.3628, 0.1133, 0.0471], ["Ge", 0.114, 0.8702, 0.0474], ["Ge", 0.3842, 0.6212, 0.0415], ["Ge", 0.6187, 0.3737, 0.0518], ["Ge", 0.8777, 0.1412, 0.0368], ["Ge", 0.6254, 0.8719, 0.0375], ["Ge", 0.874, 0.6159, 0.04], ["Ge", 0.0347, 0.2685, 0.0006], ["Ge", 0.2561, 0.9674, 0.0026], ["Ge", 0.9931, 0.7568, 0.999], ["Ge", 0.2862, 0.479, 0.9927], ["Ge", 0.4916, 0.2453, 0.0107], ["Ge", 0.7092, 0.0454, 0.9966], ["Ge", 0.5376, 0.7037, 0.9955], ["Ge", 0.731, 0.4854, 0.0024], ["O", 0.3457, 0.5748, 0.5042], ["O", 0.5141, 0.9203, 0.9048], ["O", 0.4037, 0.2562, 0.7304], ["O", 0.2737, 0.5289, 0.9401], ["Hf", 0.4371, 0.6335, 0.884], ["Ga", 0.2258, 0.1293, 0.5378], ["O", 0.5776, 0.2121, 0.5671], ["O", 0.1421, 0.1779, 0.9745], ["O", 0.8706, 0.3914, 0.4661], ["O", 0.1315, 0.2094, 0.5764], ["O", 0.5077, 0.057, 0.4932], ["O", 0.3663, 0.877, 0.4677], ["Hf", 0.5161, 0.3453, 0.8414], ["Hf", 0.236, 0.4356, 0.8672], ["O", 0.4703, 0.1451, 0.8477], ["O", 0.2167, 0.4619, 0.5801], ["Ga", 0.8402, 0.4802, 0.5929], ["O", 0.0999, 0.6787, 0.9709], ["O", 0.6755, 0.2782, 0.4998], ["O", 0.8598, 0.8032, 0.5613], ["O", 0.9988, 0.4781, 0.5919], ["O", 0.7635, 0.3354, 0.6009], ["Ga", 0.7477, 0.3571, 0.9102], ["O", 0.3897, 0.8879, 0.9933], ["Ga", 0.8126, 0.9625, 0.5644], ["O", 0.6124, 0.2741, 0.8958], ["O", 0.1273, 0.4149, 0.8196], ["O", 0.1063, 0.1681, 0.8409], ["O", 0.2113, 0.7656, 0.6442], ["Ga", 0.5544, 0.7583, 0.6968], ["O", 0.6711, 0.0406, 0.8627], ["O", 0.3019, 0.7532, 0.9024], ["O", 0.8917, 0.8525, 0.442], ["O", 0.0096, 0.9651, 0.4988], ["O", 0.7651, 0.0505, 0.5223], ["Ga", 0.2867, 0.973, 0.5986], ["Ga", 0.6287, 0.1274, 0.5192], ["O", 0.801, 0.8252, 0.6631], ["O", 0.6405, 0.5948, 0.9791], ["O", 0.4377, 0.4578, 0.8838], ["O", 0.524, 0.4885, 0.8057], ["O", 0.3125, 0.9689, 0.7062], ["Ga", 0.8185, 0.2528, 0.6467], ["Ga", 0.3837, 0.8595, 0.9361], ["Ga", 0.2797, 0.2219, 0.9489], ["O", 0.479, 0.7144, 0.9435], ["O", 0.1163, 0.292, 0.7454], ["Ga", 0.8589, 0.9307, 0.9219], ["Ga", 0.5753, 0.5387, 0.7567], ["O", 0.1657, 0.7534, 0.4983], ["O", 0.0699, 0.5177, 0.491], ["O", 0.5839, 0.9213, 0.6936], ["O", 0.4682, 0.9597, 0.7796], ["Hf", 0.042, 0.8528, 0.5437], ["O", 0.2007, 0.8983, 0.7821], ["O", 0.9677, 0.9819, 0.5858], ["O", 0.9946, 0.5065, 0.7491], ["O", 0.3934, 0.7197, 0.6992], ["O", 0.831, 0.6482, 0.8201], ["Ga", 0.9683, 0.4425, 0.9196], ["Ga", 0.042, 0.9203, 0.7659], ["O", 0.3838, 0.1239, 0.9217], ["O", 0.4012, 0.8974, 0.6274], ["Ga", 0.1232, 0.9369, 0.9011], ["O", 0.1897, 0.9645, 0.5529], ["Hf", 0.1233, 0.5994, 0.6298], ["O", 0.9824, 0.026, 0.9017], ["O", 0.7983, 0.8305, 0.8819], ["O", 0.2706, 0.1393, 0.7875], ["Ga", 0.4927, 0.3077, 0.6875], ["Ga", 0.7763, 0.3001, 0.808], ["O", 0.5809, 0.7044, 0.7511], ["Ga", 0.3533, 0.5583, 0.7072], ["O", 0.262, 0.4842, 0.7472], ["O", 0.6958, 0.9459, 0.6059], ["O", 0.171, 0.0165, 0.6388], ["O", 0.1218, 0.4209, 0.6593], ["O", 0.13, 0.6857, 0.7948], ["O", 0.8988, 0.2052, 0.8219], ["O", 0.6151, 0.6699, 0.8727], ["O", 0.7556, 0.4825, 0.5417], ["O", 0.728, 0.0393, 0.7643], ["O", 0.7408, 0.365, 0.9677], ["O", 0.3518, 0.1103, 0.5761], ["Hf", 0.561, 0.1045, 0.9088], ["O", 0.2767, 0.6008, 0.8523], ["Ga", 0.6439, 0.3614, 0.5557], ["Ga", 0.6976, 0.6083, 0.5138], ["Ga", 0.6359, 0.8439, 0.8769], ["O", 0.3752, 0.3322, 0.9796], ["O", 0.4989, 0.4832, 0.7095], ["Ga", 0.7484, 0.5762, 0.8627], ["O", 0.3395, 0.3262, 0.8231], ["O", 0.0865, 0.5212, 0.8944], ["O", 0.7323, 0.022, 0.9412], ["O", 0.3797, 0.3598, 0.4687], ["O", 0.2231, 0.948, 0.9468], ["Ga", 0.4753, 0.601, 0.5433], ["Hf", 0.6054, 0.0632, 0.8061], ["O", 0.8032, 0.1044, 0.6782], ["O", 0.5048, 0.4544, 0.5702], ["O", 0.8659, 0.7482, 0.7459], ["O", 0.6265, 0.2423, 0.8013], ["Ga", 0.4472, 0.9919, 0.6735], ["O", 0.0999, 0.6919, 0.5727], ["Ga", 0.4601, 0.1978, 0.6054], ["O", 0.5586, 0.5411, 0.4924], ["O", 0.6127, 0.6887, 0.5566], ["Ga", 0.828, 0.8151, 0.8202], ["O", 0.0478, 0.875, 0.7089], ["O", 0.6587, 0.8554, 0.8169], ["Hf", 0.2879, 0.1439, 0.8542], ["O", 0.7883, 0.6041, 0.6221], ["O", 0.3666, 0.6489, 0.5837], ["Ga", 0.3143, 0.0014, 0.7634], ["O", 0.21, 0.1798, 0.4859], ["O", 0.7317, 0.7313, 0.4839], ["Hf", 0.2248, 0.778, 0.8346], ["Ga", 0.052, 0.0972, 0.6102], ["Ga", 0.3792, 0.7263, 0.6359], ["O", 0.0945, 0.7835, 0.8827], ["O", 0.9765, 0.2245, 0.6315], ["Ga", 0.2851, 0.3075, 0.7635], ["Ga", 0.0462, 0.2024, 0.788], ["Ga", 0.721, 0.9681, 0.6627], ["O", 0.2402, 0.9727, 0.8617], ["O", 0.9145, 0.8612, 0.9689], ["Ga", 0.0339, 0.3928, 0.7066], ["O", 0.3057, 0.5569, 0.6518], ["O", 0.8286, 0.2786, 0.7524], ["O", 0.4146, 0.7572, 0.83], ["O", 0.5631, 0.7183, 0.6417], ["O", 0.5828, 0.1445, 0.9775], ["Ga", 0.84, 0.1171, 0.737], ["O", 0.2296, 0.2756, 0.8972], ["O", 0.9038, 0.293, 0.9021], ["Ga", 0.8689, 0.6003, 0.765], ["O", 0.007, 0.6484, 0.6691], ["O", 0.6557, 0.3064, 0.6822], ["O", 0.8851, 0.3776, 0.6807], ["Ga", 0.1835, 0.8934, 0.6782], ["O", 0.4991, 0.133, 0.6566], ["Ga", 0.3683, 0.4675, 0.6054], ["Ga", 0.9258, 0.7668, 0.693], ["Ga", 0.5201, 0.805, 0.7913], ["Hf", 0.7153, 0.7466, 0.605], ["Hf", 0.1832, 0.587, 0.529], ["Ga", 0.1594, 0.6573, 0.9189], ["Ga", 0.9702, 0.1702, 0.8729], ["Ga", 0.7575, 0.3831, 0.7153], ["O", 0.7363, 0.5089, 0.7496], ["O", 0.9945, 0.0797, 0.7524], ["O", 0.8224, 0.5163, 0.9096], ["O", 0.724, 0.4156, 0.8458], ["O", 0.9553, 0.9008, 0.8123], ["O", 0.4131, 0.3321, 0.635], ["Ga", 0.0864, 0.3464, 0.6064], ["O", 0.0014, 0.3989, 0.9726], ["Ga", 0.1337, 0.5332, 0.7813]]}, "definitions": "The barrier for holes is the channel's valence edge less the insulator's, and that for electrons is the insulator's conduction edge less the channel's. By our own rule, the glass's valence edge passes over one filled level for every 20 anions, which in oxides usually puts it 0.2 to 0.7 eV under the highest, and with nitrogen can put it further. Its conduction edge passes over up to as many empty levels that are spread over fewer than ten atoms.", "run_times": ["r²SCAN and HSE06 on the channel's crystal in our DFT code (8 atoms): 44 s on 16 vCPUs (Intel Xeon).", "melt, quench and vibrations of the glass with PET-MAD, 6 runs (117 atoms): 2,492 to 3,789 s each on 4 vCPUs (AMD EPYC).", "r²SCAN relaxation of the glass in our DFT code, 6 runs (117 atoms): 137 to 521 s each on 16 vCPUs (AMD EPYC, Intel Xeon).", "levels of the glass in our DFT code, once with HSE06 and twice with dielectric-dependent PBE0, 6 runs (117 atoms): 489 to 868 s each on 16 vCPUs (AMD EPYC).", "melt and quench of the insulator on the channel with PET-MAD, 10 runs (247 atoms): 598 to 1,613 s each on 16 vCPUs (AMD EPYC, Intel Xeon).", "r²SCAN relaxation of the stack in our DFT code, 10 runs (247 atoms): 286 to 769 s each on 16 vCPUs (Intel Xeon)."]}